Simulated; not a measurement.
{"fragment": "CH2NC", "formula": "C2H2N", "face": "C54-TiSi₂(131)", "about": "Part of a network of reactions for the thermal atomic layer deposition of TiSi2 on itself. The slab was cut from the crystal at rev-vdW-DF2's lattice (a = 4.805, b = 8.267, c = 8.541 Å), and is 7.5 Å thick, with its lowest 50% of atoms held and Si and Ti outermost. In rev-vdW-DF2 its surface energy is 10% above that of the lowest face that was tried, (111), at chemical potentials midway between those of the film's equilibria with its two neighbouring solids. In rev-vdW-DF2's tests of this slab with Cl, CO and an adatom, a finer k-mesh than the energies' moved an energy of adsorption by up to 0.01 eV (0.8%), a wider cell (where the site was the same) by 0.008 eV (0.5%), and more held layers by 0.01 eV (0.7%), where the percentages are of those energies' mean size. By rev-vdW-DF2's static energies this ending would take up more Si even at the film's Si-poor limit, so a lone fragment here binds to a face that would probably be partly covered. The film is taken to be this form of the crystal, though it may grow in another, or be amorphous.", "method": "Plane-wave PAW DFT. rev-vdW-DF2 made the structures and vibrations, from starts that learned potentials proposed, and r²SCAN+rVV10, optB88-vdW and RPBE are single points on those structures. optB88-vdW is close kin to rev-vdW-DF2, so their agreement shows little, and RPBE has no dispersion, so it binds large fragments too weakly. A star marks what is adsorbed. Each fragment is alone in its cell on a clean face, where a film that grows is crowded and rough. Energies are electronic, with no zero-point energy unless they say so. The slab is Ti24Si48, with its lowest 36 atoms held, in a cell of 1.11 nm² by 25 Å, with a dipole correction. Its k-mesh is 2×2 shifted for structures and 3×3 shifted for energies, which are extrapolated from a Gaussian smearing of 0.2 eV. Each energy had a search for lower electronic states. rev-vdW-DF2's also tested for a magnet, and the other methods have spin only where it found one. Free molecules and solids were relaxed in rev-vdW-DF2 too, in cells and meshes of their own, and each method has one cutoff for them and the slab. Atoms count as bonded within 1.22 times the sum of their covalent radii plus 0.1 Å, and hollows of different stacking aren't told apart. Wavenumbers are with the slab held still, so by the reduced mass the stretch of a bond to one of its atoms is too low, by up to about half where that atom is much the lighter.", "search": "The learned potential PET-MAD relaxed 112 starts, which were made by docking it at random sites. It then tried 64 changes to the lowest. Another learned potential relaxed 144 more starts. DFT relaxed 5 of the proposed structures.", "known_errors": ["Against 9 binding energies of H, O and small molecules on Ru, Rh and Ir, derived from measurements, the mean absolute error was 0.33 eV (29% of the mean size) in rev-vdW-DF2, 0.49 (43%) in r²SCAN+rVV10, 0.33 (29%) in optB88-vdW and 0.29 (25%) in RPBE. In rev-vdW-DF2, all of them were too strong. RPBE's error is mostly that of NH₃ and two alkanes, which it binds too weakly or not at all. In rev-vdW-DF2, 7 differences between them of over 0.2 eV (0.61 on average) were 25% off, and 100% had the right sign. So rev-vdW-DF2 missed our pass mark (0.2 eV and 25%, with differences under 50% off and 85% right in sign). Trends between faces are barely tested. No measured case had a halogen, a precursor or a large ligand, or was on Mo or a compound.", "A random 75 early fragments were searched again, about three times as hard and from another seed. In rev-vdW-DF2 that found a state over 0.1 eV lower (3% of a mean formation energy) in 6 of them, by at most 0.8 eV. The larger ones among them had had about 50 to 65 starts on PET-MAD, where later ones have 112."], "first_starts_that_became_something_else_on_PET-MAD": {"cyclo[CCH2N]*": 2}, "formation_energy_eV": {"reaction": "2 CH4(g) + NH3(g) → CH2NC* + 4.5 H2(g)", "rev-vdW-DF2": 2.66, "r²SCAN+rVV10": 3.12, "optB88-vdW": 2.57, "RPBE": 3.55, "range": "0.98 eV, 33% of their mean size (0.55 eV without RPBE)", "signs": "agree"}, "in_rev-vdW-DF2": {"bonded": "C to 1 Si and 2 Ti; N to 1 Ti", "bonds_to_the_slab_Å": {"C1–Si(s)": [1.85], "C1–Ti(s)": [2.05, 2.23], "N2–Ti(s)": [2.12]}, "own_bonds_Å": {"C1–N2": 1.36, "N2–C3": 1.29, "C3–H4": 1.09, "C3–H5": 1.09}, "bader_charge_e": -1.44, "bader_charges_e": {"C1": -0.82, "N2": -1.33, "C3": 0.6, "H4": 0.06, "H5": 0.06}, "work_function_eV": {"clean": 4.38, "with_it": 4.03}, "d_band_centre_of_the_bonded_atoms_when_clean_eV": 1.09, "largest_move_of_a_slab_atom_Å": 0.17, "wavenumbers_cm-1": "78 143 264 302 342 425 563 697 871 1110 1159 1439 1576 3009 3130", "poses_and_their_eV_above_it_on_the_structures_mesh": [["C to 1 Si and 2 Ti; N to 1 Ti", 0.0], ["C to 2 Si and 1 Ti; N to 1 Si and 1 Ti; C to 1 Ti", 0.08], ["C to 2 Si and 1 Ti; N to 1 Ti; C to 1 Si", 0.09], ["C to 1 Si and 2 Ti; N to 1 Ti; C to 1 Ti", 0.12], ["C to 1 Si and 2 Ti; N to 1 Ti; C to 1 Ti", 0.25]], "structure_Å": "C1 0.00 0.00 1.00; N2 -0.63 0.81 1.89; C3 -0.64 0.86 3.18; H4 -0.04 0.16 3.77; H5 -1.27 1.60 3.67; Ti(s) -0.32 -1.31 -0.55; Ti(s) -1.25 1.56 0.01; Si(s) 1.46 0.51 -0.02"}, "run_times": ["a search for a fragment's poses with the learned potential PET-MAD (77 atoms): 572 s on 16 vCPUs (Intel Xeon).", "relaxations with a learned potential, and not DFT (77 atoms): 20 s on one shared H100.", "rev-vdW-DF2 relaxation of a slab, 6 runs (72 to 77 atoms): 31 to 225 s each on 16 vCPUs (AMD EPYC, Intel Xeon).", "rev-vdW-DF2 single point on a slab, with a search for lower electronic states, 4 runs (72 to 77 atoms): 14 to 803 s each on 16 vCPUs (AMD EPYC, Intel Xeon).", "r²SCAN+rVV10 single point on a slab, with a search for lower electronic states, 2 runs (72 to 77 atoms): 104 to 119 s each on 16 vCPUs (AMD EPYC).", "optB88-vdW single point on a slab, with a search for lower electronic states, 2 runs (72 to 77 atoms): 31 to 82 s each on 16 vCPUs (AMD EPYC, Intel Xeon).", "RPBE single point on a slab, with a search for lower electronic states, 2 runs (72 to 77 atoms): 24 to 40 s each on 16 vCPUs (AMD EPYC, Intel Xeon).", "rev-vdW-DF2 force constants of an adsorbate by finite differences in the DFT code (77 atoms): 743 s on 16 vCPUs (Intel Xeon)."]}